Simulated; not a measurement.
{"formula": "Zr3CN2", "space_group": "Immm", "property": "relaxed structure and formation energy", "method": {"name": "r²SCAN", "program": "dft", "known_error": "On compounds other than oxides and halides in our tests, it missed measured formation enthalpies by 0.06 eV per atom and volumes by 1.6% on average. Its competing phases and elements may have used any of our builds. Put on one zero, their energies agreed within 0.13 meV per atom in nine of ten, but about one magnetic run in fifty ended in another state."}, "notes": ["A learned potential took the relaxation's first steps, and DFT finished it. No distortion of lower symmetry was looked for, except any that an order of spins or orbitals brings, so the crystal may be unstable against one.", "The hull is built from a list of measured and predicted phases of these elements, in the same method. Most of those were relaxed by a learned potential and then loosely by DFT, which in a few left the potential's cell as it was.", "In our tests the cohesive energies of 22 transition metals missed by 0.4 eV per atom on average, and a compound carries its elements' errors in proportion.", "The states at the Fermi level are averaged over about 0.1 eV.", "A label such as Zr1 counts that element's sites, in the structure's order.", "The formation energy is relative to ω-Zr (lower in r²SCAN than its usual form), graphite and N₂ molecules.", "Our list of phases has no other structure of this formula, so none was compared."], "values": {"formation_energy_eV_per_atom": -1.675, "energy_above_hull_meV_per_atom": 0, "cohesive_energy_eV_per_atom": 7.39, "band_gap_eV": 0.0, "states_at_fermi_level_per_eV_per_atom": 0.28, "unenhanced_sommerfeld_coefficient_mJ_per_K2_per_mol_of_atoms": 0.67, "density_g_per_cm3": 7.0, "volume_Å3_per_atom": 12.4, "magnetic_order": "none", "dimensions_of_bonding": 3, "is_polar": false, "nearest_neighbours_Å": {"Zr–C": 2.3, "Zr–N": 2.31}, "neighbours": {"Zr1": "4 N at 2.31 Å, 2 C at 2.31 Å and 12 Zr (8 at 3.26, 2 at 3.27 and 2 at 3.30 Å) [ZrN₄C₂ octahedron]", "Zr2": "2 C at 2.30 Å, 4 N (2 at 2.31 and 2 at 2.34 Å) and 12 Zr at 3.23 to 3.30 Å [ZrC₂N₄ octahedron]", "C": "6 Zr (4 at 2.30 and 2 at 2.31 Å)", "N": "6 Zr (4 at 2.31 and 2 at 2.34 Å)"}, "lowest_mixture_of_other_formulas": [{"formula": "Zr2CN", "space_group": "I4_1/amd", "share_of_atoms": 0.667, "formation_energy_eV_per_atom": -1.534, "structure_is_from": "our own calculations"}, {"formula": "ZrN", "space_group": "P6_3/mmc", "share_of_atoms": 0.333, "formation_energy_eV_per_atom": -1.953, "structure_is_from": "our own calculations"}], "energy_above_that_mixture_meV_per_atom": -2}, "structure": {"cell": {"a": 3.273, "b": 4.622, "c": 9.837}, "sites": [["Zr", "2a", 0, 0, 0], ["Zr", "4i", 0, 0, 0.3359], ["C", "2d", 0.5, 0, 0.5], ["N", "4j", 0.5, 0, 0.1656]], "relaxed_in": "r²SCAN", "before_relaxation": {"source": "a calculated one from the Alexandria database", "space_group": "Immm", "cell": {"a": 3.286, "b": 4.648, "c": 9.901}, "sites": [["Zr", "2a", 0, 0, 0], ["Zr", "4i", 0, 0, 0.3356], ["C", "2d", 0.5, 0, 0.5], ["N", "4j", 0.5, 0, 0.1658]]}}, "notes_on_the_results": {"notes": ["Through its 2 C and 4 N, each Zr shares edges with 12 Zr, and corners with 6 Zr (Zr–C/N–Zr 179 to 180°).", "The ZrN in the mixture lies 16 meV per atom below a measured form, which is in space group Fm-3m (COD 1538058).", "The relaxed crystal is itself among the listed phases, one from Alexandria.", "No lower state came from starting with parallel spins."]}, "run_times": {"relaxation_and_ground_state": ["The learned potential PET-MAD, first guess at the structure, which DFT may not use (6 atoms): 16 s on 4 vCPUs (AMD EPYC).", "r²SCAN single point, 5 runs (6 atoms): from 6 s (432 k-points, light settings) to 16 s (1,125 k-points) on 4 vCPUs (AMD EPYC), summing to 51 s.", "r²SCAN relaxation (6 atoms, 480 k-points, 5 steps): 13 s on 4 vCPUs (AMD EPYC).", "r²SCAN relaxation (6 atoms, 1,125 k-points, 4 steps): 7 s on 16 vCPUs (AMD EPYC).", "r²SCAN single point with band energies (6 atoms, 576 k-points, bands at 438 k-points): 7 s on 16 vCPUs (AMD EPYC).", "Together these used 9.1 vCPU-minutes."]}}